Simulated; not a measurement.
{"formula": "Ca3NiSb3", "space_group": "C2/m", "property": "Bader charges", "method": {"name": "r²SCAN+rVV10, with Bader's analysis of the density", "program": "our DFT code", "known_error": "In our tests on over 100 crystals, our DFT code's and VASP's mean charges of an element differed by 0.01 e in the median, and by about 0.3 e at most, in perchlorates, where our DFT code's match a calculation with all the electrons."}, "notes": ["Sites are numbered by element in the order of the structure's list, and are given only where an element's atoms differ by 0.05 e or more.", "A Bader charge is not an oxidation state: in a salt it's usually smaller, and in an alloy it also counts how the atoms share the space.", "Our own script averages the atoms' charges, and gives any maximum of the density on a bond between two like atoms of a non-metal or metalloid to those atoms.", "Electrons between the atoms, as in an electride, count as an atom's unless the density has a maximum there.", "The values leave out spin–orbit coupling."], "structure": {"cell": {"a": 11.494, "b": 4.409, "c": 14.865, "beta": 106.66}, "sites": [["Ca", "4i", 0.038, 0, 0.393], ["Ca", "4i", 0.0664, 0, 0.9126], ["Ca", "4i", 0.2595, 0, 0.2329], ["Ni", "4i", 0.2665, 0, 0.6013], ["Sb", "4i", 0.3398, 0, 0.9212], ["Sb", "4i", 0.3414, 0, 0.4506], ["Sb", "4i", 0.4443, 0, 0.7521]], "relaxed_in": "r²SCAN+rVV10", "starting_structure": "a calculated one from the Alexandria database"}, "values": {"mean_charges_e": {"Ca": 1.37, "Ni": -0.45, "Sb": -1.22}, "charges_of_unlike_sites_e": {"Sb1": -1.45, "Sb2": -0.86, "Sb3": -1.34}, "mean_basin_volumes_Å3": {"Ca": 14.9, "Ni": 18.3, "Sb": 39.1}}, "ground_state": {"method": "r²SCAN+rVV10", "program": "our DFT code", "energy_above_hull_meV_per_atom": 83, "magnetic_order": "none"}, "run_times": {"this_property": ["Our DFT code, r²SCAN+rVV10 single point with Bader charges (14 atoms, 288 k-points): 30 s on 16 vCPUs (AMD EPYC)."]}}